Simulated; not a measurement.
{"formula": "Cs2LiEuBr6", "space_group": "Fm-3m", "property": "orbital make-up of the electronic states", "method": {"name": "r²SCAN+rVV10, with Löwdin's projections of the states", "program": "our DFT code", "known_error": "In our tests on 61 crystals, our DFT code and VASP agreed within 0.05 eV on a centre and 1 point on a share nine times in ten, but another choice of orbitals often changes a share by 10 to 60% of itself, and typically moves a centre by 0.1 eV, or by 0.3 for an early metal's d and 0.7 for a metal's p."}, "notes": ["Our DFT code projects the states on free atoms' orbitals, made orthogonal by Löwdin's method, and our own script averages over energy, so counts and shares are approximate.", "A shell's centre is the mean energy of the middle 80% of its filled states, over all its element's atoms, and its marks are the means around their 10% and 90% points. Its count includes its share of the bonds, so a formally empty shell has one too.", "Energies are from the valence-band top, and states are counted down to −12 eV, or −17 for Cs 5p, Eu 5d and Br 4p. A shell may have gaps between its marks, so its centre is a mean and needn't be a level. Weight in a distant band can pull a mark far out, and the centre too.", "The shares of the highest filled and the lowest empty state are means over any states that are degenerate with them. Those within 0.3 eV can differ, since a flatter band nearby can outweigh that state.", "The rest of the states lies in shells that aren't named, such as most elements' outer s, or in no orbital, as between the atoms. Most metals' empty p shells aren't projected on, so their neighbours' counts and shares take in part of that weight.", "The empty d shell of Cs isn't projected on, so the other atoms' shares take in part of that weight.", "The d shell of Eu is wide enough to take in part of the neighbours' states, so its weight in the filled states can be too high.", "These states are calculated without spin–orbit coupling, which would split Br 4p, Cs 5p and Eu 4f.", "The remaining notes are on the crystal's structure and ground state.", "r²SCAN puts Eu's filled 4f levels too high, which narrows the gap of a compound of divalent Eu or closes it, and its volume can be 5% too small. It also binds trivalent Eu too weakly, by about 0.6 eV for each Eu atom beyond its usual error, in our test against measurement.", "Beside the open 4f shell of trivalent Ce, Eu or Yb, the gap in r²SCAN+rVV10 usually opens at the 4f levels, and was 4 to 8 times too narrow in our tests on five oxides.", "r²SCAN+rVV10 can choose the wrong magnetic order, or give one to a crystal that really has none."], "caution": "The crystal's structure or ground state is in some doubt; see the notes after the results.", "values": {"filled_shells": {"Cs 5p": {"electrons_per_atom": 6.0, "centre_eV": -6.55, "lower_mark_eV": -6.6, "upper_mark_eV": -6.5}, "Eu 5d": {"electrons_per_atom": 1.8, "centre_eV": null, "lower_mark_eV": null, "upper_mark_eV": -1.0}, "Eu 4f": {"electrons_per_atom": 6.3, "centre_eV": -1.07, "lower_mark_eV": -1.6, "upper_mark_eV": -0.4}, "Br 4p": {"electrons_per_atom": 5.5, "centre_eV": -1.17, "lower_mark_eV": -2.3, "upper_mark_eV": -0.3}}, "shares_within_0.3_eV_of_the_valence_band_top_percent": {"Br 4p": 88, "Eu 4f": 11, "the rest": 1}, "shares_within_0.3_eV_of_the_conduction_band_bottom_percent": {"Eu 4f": 68, "Br 4p": 30, "the rest": 1}, "shares_of_the_highest_filled_state_percent": {"Br 4p": 100}, "shares_of_the_lowest_empty_state_percent": {"Eu 4f": 80, "Br 4p": 19, "the rest": 1}}, "structure": {"cell": {"a": 11.042}, "sites": [["Cs", "8c", 0.25, 0.25, 0.25], ["Li", "4a", 0, 0, 0], ["Eu", "4b", 0.5, 0.5, 0.5], ["Br", "24e", 0.2439, 0, 0]], "relaxed_in": "r²SCAN+rVV10", "starting_structure": "a guess, made by putting other elements into another crystal's structure, and relaxing or resizing it with learned potentials"}, "ground_state": {"method": "r²SCAN+rVV10", "program": "our DFT code", "energy_above_hull_meV_per_atom": 0, "magnetic_order": "antiferromagnetic"}, "notes_on_the_results": {"notes": ["Part of Eu 5d lies far down, among the s bands, which pull its lower mark down to −13.4 eV, and can pull its centre too, which comes out at −3.62 eV, so neither is given as a value.", "The highest energy at which Cs 5p holds most of the states is −6.50 eV, and the next band begins 3.30 eV above that.", "The remaining notes are on the crystal's structure and ground state.", "Its Eu has a moment of about 6 μB, which marks it as trivalent, or nearly so. The real trivalent ion has no moment in its ground state, since its orbital moment, which is left out here, cancels its spin. r²SCAN+rVV10 also puts its one empty majority-spin 4f level at or just above the Fermi level, which closes any real gap or makes it far too narrow.", "In its magnetic order, a distortion strains the crystal by up to 1.3% and shifts atoms by up to 0.01 Å, which is averaged out in the structure that is given."]}, "run_times": {"this_property": ["Our DFT code, r²SCAN+rVV10 single point with density of states (40 atoms, 48 k-points, 320-point k-mesh for the density of states, spin-polarised): 11 min on 16 vCPUs (Intel Xeon)."]}}